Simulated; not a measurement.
{"formula": "CoGe", "space_group": "P2_13", "property": "plasma frequency and Fermi velocity", "method": {"name": "r²SCAN", "program": "The DFT code and BoltzTraP2 26.3.1", "known_error": "In our tests on 28 metals, its plasma frequencies missed the measured ones by 13% in the median and were mostly too high, most of all in the magnets Fe and FeSn, at 1.7 and 2.6 times the measured."}, "notes": ["BoltzTraP2 interpolated the bands from 172 irreducible k-points. The sums over the Fermi surface are at 300 K, without spin–orbit coupling, averaged over magnetic domains. The plasma frequency is Drude's, unscreened. All electrons are taken to have one mean free path λ, which isn't calculated. Correlations that make electrons heavier are left out.", "These are the figures of the magnetic order that is given, and can change much with that order.", "The remaining notes are on the crystal's structure and ground state.", "A real form can lie above another if it is made at high pressure or temperature. DFT can also misrank two forms, as r²SCAN puts rutile above anatase, and hcp Co above bcc.", "r²SCAN puts the magnetic metals Cr, Fe and Co too low in energy beside many of their compounds, so one that has been made can seem unstable, most of all where that element is among its competing phases."], "caution": "Some of these results are doubtful; see the notes after them.", "values": {"plasma_frequency_eV": 1.22, "rms_fermi_velocity_1e5_m_per_s": 1.68, "resistivity_times_mean_free_path_1e-16_ohm_m2": 57.5}, "structure": {"cell": {"a": 4.587}, "sites": [["Co", "4a", 0.1138, 0.1138, 0.1138], ["Ge", "4a", 0.4103, 0.4103, 0.4103]], "relaxed_in": "r²SCAN", "starting_structure": "a calculated one from the Materials Project"}, "ground_state": {"method": "r²SCAN", "program": "dft", "energy_above_hull_meV_per_atom": 84, "magnetic_order": "antiferromagnetic", "kind_of_order_is_decided_in_this_method": false}, "notes_on_the_results": {"notes": ["In this method it has few carriers, whose number rests on a slight overlap of the bands, so these figures are only rough.", "The remaining notes are on the crystal's structure and ground state.", "The crystal lies 84 meV per atom above another structure of this formula, one built by analogy with a form of NiGe, in space group Pnma.", "The magnetic order is undecided, since the lowest states are too close to rank with confidence. DFT often gives a metal weak moments that the real one lacks, so this one's may not be real.", "In its magnetic order, a distortion strains the crystal by up to 0.5% and shifts atoms by up to 0.02 Å, which is averaged out in the structure that is given."]}, "run_times": {"this_property": ["r²SCAN single point with band energies, 3 runs (16 atoms, 8×8×8 k-mesh, spin-polarised): from 2.0 min (bands at 60 k-points) to 3.4 min (bands at 320 k-points) on 16 vCPUs, summing to 7.7 min.", "BoltzTraP2, band interpolation and Boltzmann transport, 2 runs (16 atoms, 12 bands): 4 s (60 irreducible k-points) and 5 s (172 irreducible k-points) on 4 vCPUs (Intel Xeon).", "Together these used 2.0 vCPU-hours."]}}